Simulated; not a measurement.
{"formula": "C8H7N3", "space_group": "P2_1/c", "property": "effective masses", "method": {"name": "r²SCAN+rVV10 without spin–orbit coupling or phonons, as the bare bands' conductivity masses, averaged over each edge's carriers at 300 K", "program": "The DFT code and BoltzTraP2 26.3.1"}, "notes": ["A carrier's mass is the harmonic mean over directions.", "The distance to the next band is the least at one k-point, among the states within 0.1 eV of the edge.", "Values are capped at 50 mₑ. A heavier mass is only rough, and the interpolation's noise can make it far too light.", "Coordinates of k are in the reciprocal axes of the conventional cell.", "The remaining notes are on the crystal's structure and ground state.", "In a crystal of molecules, the gap in r²SCAN+rVV10 was typically 35 to 45% narrower than by G₀W₀ in our tests."], "structure": {"cell": {"a": 6.858, "b": 8.997, "c": 10.714, "beta": 93.31}, "sites": [["C", "4e", 0.0553, 0.1557, 0.3644], ["C", "4e", 0.0611, 0.2291, 0.9521], ["C", "4e", 0.0972, 0.708, 0.4754], ["C", "4e", 0.1122, 0.5668, 0.1442], ["C", "4e", 0.2153, 0.1294, 0.2836], ["C", "4e", 0.2691, 0.5052, 0.7275], ["C", "4e", 0.2637, 0.5976, 0.0682], ["C", "4e", 0.4251, 0.0323, 0.1585], ["H", "4e", 0.0947, 0.6193, 0.4065], ["H", "4e", 0.1277, 0.0253, 0.7093], ["H", "4e", 0.1884, 0.1583, 0.9647], ["H", "4e", 0.2067, 0.6139, 0.7384], ["H", "4e", 0.396, 0.5309, 0.0759], ["H", "4e", 0.4452, 0.7419, 0.3731], ["H", "4e", 0.5178, 0.5356, 0.6041], ["N", "4e", 0.2586, 0.7081, 0.9845], ["N", "4e", 0.3304, 0.2416, 0.2501], ["N", "4e", 0.4555, 0.1795, 0.1743]], "relaxed_in": "r²SCAN+rVV10", "starting_structure": "a measured one from the Crystallography Open Database"}, "values": {"electron_mass_mₑ": 5.1, "electron_masses_by_direction_mₑ": {"at 2° from a": 3.0, "along b": 4.7, "at 2° from the normal to the ab plane": 20}, "electron_density_of_states_mass_mₑ": 6.2, "effective_density_of_conduction_states_at_300_K_per_cm3": 3.8e+20, "conduction_bottom_at": "near k = (0, 0.33, 0)", "distance_to_the_next_conduction_band_eV": 0.0, "hole_mass_mₑ": 7.8, "hole_masses_by_direction_mₑ": {"at 2° from a": 3.4, "at 2° from the normal to the ab plane": 14, "along b": "over 50"}, "hole_density_of_states_mass_mₑ": 11, "effective_density_of_valence_states_at_300_K_per_cm3": 8.9e+20, "valence_top_at": "near k = (0, 0.33, 0)", "distance_to_the_next_valence_band_eV": 0.0}, "ground_state": {"method": "r²SCAN+rVV10", "program": "dft", "energy_above_hull_meV_per_atom": 224, "magnetic_order": "none"}, "notes_on_the_results": {"notes": ["Holes, whose edge lies at a point near k = (0, 0.33, 0): 3.44 mₑ at 2° from a, 13.5 at 2° from the normal to the ab plane and 51 along b, with a harmonic mean of 7.82. Their density-of-states mass, with all bands and valleys, is 10.8 mₑ. At the edge's own wavevector, the next band lies 0.01 eV lower. Among the states within 0.1 eV of the edge, that vertical distance falls to zero."], "on_the_method": {"known_error": "We have no test on crystals of molecules or on bands as narrow as its electrons' and holes', whose masses depend strongly on the functional, and whose real carriers often hop as small polarons."}}, "run_times": {"this_property": ["r²SCAN+rVV10 single point with band energies, 6 runs (72 atoms, 16 k-points): from 9 s (bands at 32 k-points) to 88 s (bands at 320 k-points) on 16 vCPUs, summing to 5.1 min.", "BoltzTraP2, band interpolation and Boltzmann transport (72 atoms, 12 bands, 382 irreducible k-points): 5 s on 4 vCPUs (Intel Xeon).", "Together these used 82 vCPU-minutes."]}}